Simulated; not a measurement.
{"formula": "Er5Pt3", "space_group": "P6_3/mcm", "property": "optical response and colour of a metal", "method": {"name": "r²SCAN", "program": "our DFT code", "known_error": "In our tests on 21 metals, its reflectance near 633 nm missed the measured one by 4 percentage points in the median, but by 19 to 28 in copper, TiN and AuAl₂, and in an earlier test by 38 in VN."}, "notes": ["The spectrum is that of independent particles, without local fields or spin–orbit coupling. The free electrons' damping isn't calculated, but taken as 0.1 eV. The transitions between bands are smeared by 0.1 eV, and their lifetimes, which would smooth peaks and dips, are left out.", "A reflectance is a flat surface's at normal incidence, and the colour is that of its mirror reflection in daylight. They and ε are means over polarisations. The film is free-standing and has that mean ε, and the sunlight is AM1.5G. The sphere is far smaller than the wavelength, and a value for a range is a mean over photon energy.", "The 4f electrons of Er are held in the core, so every transition from or to them is missing.", "The lowest plasmon is taken as the first energy at which ε₁ rises through zero with an ε₂ under 2, or under 5 if that zero is sharp. The strongest peak of energy loss can lie far higher. Over 8 eV ε₁ often grazes zero, so the plasmon can be many eV wide, and another zero could have counted. Its energy hasn't been tested against measurement.", "The remaining notes are on the crystal's structure and ground state.", "A real form can lie above another if it is made at high pressure or temperature. DFT can also misrank two forms, as r²SCAN puts rutile above anatase, and hcp Co above bcc.", "Er is calculated as trivalent, with its 4f electrons held in the core, so their moment and levels are left out. Its PAW file is pslibrary's, regenerated with an added f projector that was set by agreement with VASP.", "The ground state's values with spin–orbit coupling are our DFT code's without it, plus the changes that VASP finds in r²SCAN, since our DFT code can't add it with our PAW files that hold 4f electrons in the core."], "structure": {"cell": {"a": 8.333, "c": 6.052}, "sites": [["Er", "4d", "1/3", "2/3", 0], ["Er", "6g", 0.2462, 0, 0.25], ["Pt", "6g", 0.6049, 0, 0.25]], "relaxed_in": "r²SCAN", "starting_structure": "a calculated one from the Materials Project"}, "values": {"unscreened_plasma_energy_of_free_electrons_eV": 2.69, "least_unscreened_plasma_energy_over_polarisations_eV": 2.21, "polarisation_of_plasmon_and_onset": "along c", "lowest_plasmon_eV": 13.18, "interband_onset_eV": null, "reflectance_percent": {"450 nm": 55, "550 nm": 57, "633 nm": 58, "650 nm": 58}, "permittivity_at_633_nm": {"ε1": -3.6, "ε2": 20}, "interband_ε2": {"0.5 eV": 66, "0.75 eV": 56, "1 eV": 46, "1.25 eV": 32, "1.5 eV": 25, "2 eV": 19, "3 eV": 9.0, "5 eV": 8.6}, "plasmonic_quality_−ε1/ε2_at_633_nm": 0.18, "colour_CIELAB": {"L*": 80, "a*": 1, "b*": 3, "C*": 3}, "sunlight_absorbed_by_an_opaque_piece_percent": 41, "daylight_through_a_10_nm_film_percent": 26, "width_of_hyperbolic_range_eV": 0.0, "absorption_of_a_small_sphere_in_water_um2_per_um3": {"400 to 700 nm": 21, "700 to 1350 nm": 4.8}, "mean_interband_ε2_from_800_to_2500_nm": 44}, "ground_state": {"method": "r²SCAN", "program": "our DFT code", "energy_above_hull_meV_per_atom": 33, "magnetic_order_without_4f_moments": "none"}, "notes_on_the_results": {"notes": ["The free electrons' plasma energy is 2.69 eV (2.2 across c and 3.5 along c). The plasmon is given for light polarised along c, where the crystal conducts best. That polarisation's ε₁ first rises through zero at 0.95 eV, but with an ε₂ of 29 that is too damped to count as a plasmon. The lowest zero that is sharp, or has little loss, is the plasmon at 13.18 eV.", "Up to 8 eV, the mean ε₂ of the transitions between bands has a local peak of 11 at 4.0 eV. For light polarised along c, the ε₂ of the transitions between bands is already over 1 at 0.3 eV, the lowest energy that is looked at, so no onset is given. A clear window, in which it stays under 1 just above the plasmon, is looked for only where the plasmon lies under 5 eV.", "Between 0.5 and 5 eV, a small sphere of it in water absorbs with its most prominent peak at 3.20 eV, where its cross-section for each volume is 39 μm² per μm³ and ε is 0.08 + 6.4i for the polarisation that absorbs most. By 5 eV that cross-section has risen further, to 58. The sphere's plasmon needs ε₁ near −3.5 and a small ε₂.", "From 3.58 eV to 4.33 eV, ε₁ is negative for one polarisation and positive for another, and that is the widest of several such stretches. But to count as hyperbolic it has to be larger in size than ε₂ in both, and no such range is 0.05 eV wide. Within that stretch it comes nearest at 4.00 eV, where ε is 2.2 + 12i across c and −1.7 + 9.0i along c.", "The remaining notes are on the crystal's structure and ground state.", "Another structure of this formula, one from Alexandria in space group P4/ncc, lies 33 meV per atom below the crystal."]}, "run_times": {"this_property": ["Our DFT code, r²SCAN single point with independent-particle optics (16 atoms, 189 k-points, 293 bands, k·p interpolation between the k-points): 3.5 min on 4 vCPUs (AMD EPYC)."]}}